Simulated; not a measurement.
{"formula": "KV(SO4)2", "space_group": "C2/m", "property": "lattice thermal conductivity", "of": {"temperature_K": 600}, "method": {"name": "the phonons' Boltzmann equation with three-phonon, four-phonon and isotope scattering but none by spins, and wave-like tunnelling between branches, on forces from r²SCAN+U", "program": "The DFT code, phono3py 4.13 and FourPhonon 1.3, with our own scripts for the force constants", "known_error": "In our tests near 300 K, some in PBEsol, crystals that were too anharmonic for this method or had imaginary modes came out at 0.3 to 4 times the measured value."}, "notes": ["The crystal is taken as perfectly ordered, and any mixing of its elements on one kind of site, as in a solid solution, would usually lower the conductivity, and greatly if their masses differ widely.", "An element's sites are numbered in the order in which the structure lists them.", "Wavevectors q are in the reciprocal axes of the conventional cell.", "The remaining notes are on the crystal's structure and ground state.", "In our tests on oxides, the gap in r²SCAN with a U missed measured ones by 0.5 eV on average, and was about as often too wide as too narrow.", "r²SCAN+U can choose the wrong magnetic order, or give one to a crystal that really has none."], "caution": "Some of these results are doubtful; see the notes after them.", "values": {"conductivity_W_per_m_K": null}, "structure": {"cell": {"a": 8.212, "b": 5.167, "c": 7.846, "beta": 94.23}, "sites": [["K", "2a", 0, 0, 0], ["V", "2c", 0, 0, 0.5], ["S", "4i", 0.3711, 0, 0.7011], ["O", "4i", 0.2421, 0, 0.5611], ["O", "4i", 0.3128, 0, 0.8705], ["O", "8j", 0.0225, 0.2673, 0.3186]], "relaxed_in": "r²SCAN+U (U = 1 eV on V)", "starting_structure": "a calculated one from the Materials Cloud three-dimensional crystals database, as copied in the data set Massive Atomic Diversity"}, "ground_state": {"method": "r²SCAN+U", "program": "dft", "energy_above_hull_meV_per_atom": 0, "magnetic_order": "antiferromagnetic", "kind_of_order_is_decided_in_this_method": false}, "notes_on_the_results": {"notes": ["Those differ slightly, which adds to the error of any difference between the runs, and can by itself fail a check.", "The conductivity isn't settled, since the calculation gives its phonons a mean width of 16.1% of their frequencies, counting none as over 100%, which is too wide for the method, whose limit is 8%. That width may be the method's error, since the crystal has stiff bonds, with phonons up to 1290 cm⁻¹, and where such bonds swing, as in a molecular ion, this method can overstate four-phonon scattering. Without four-phonon scattering, whose calculated rates are unsure once they are so high, the mean width would be 5.3%. The fitted force constants give no imaginary phonon.", "The solution itself came to 1.06 W/(m K), as a mean over directions. That and the figures below may be far off, and count as no values. In our tests, crystals that were too anharmonic mostly came out at 0.4 to 0.9 times their measured conductivities, but CuI at 4 times. The force constants were fitted to the forces in 58 randomly displaced supercells, with Born charges found by perturbation theory with PBEsol+U, on the crystal as relaxed in that, with a U of 2.4 eV on V.", "By direction, the solution came to 1.16 W/(m K) along a, 1.37 along b and 0.67 along c, and its principal values are 0.64, 1.17 and 1.37. The lowest lies 8° from the normal to a and b.", "The forces are those of the antiferromagnetic state that was calculated, at 0 K. Its spins or orbitals then have less symmetry than the crystal, so the fit averages the force constants over their domains, and misses the harmonic forces by 0.8%. Heat that the spins carry is left out, and so is their scattering of phonons. That scattering would lower the lattice's part, above all where the spins are disordered. In our test at 300 K, MnF₂, MnO and MnTe, and NiO and Fe₂O₃ with a U, came out at 0.7 to 1.4 times their measured conductivities, but Cr₂O₃ at 3.4 times.", "The heat capacity is 2.57 MJ/(m³ K). In displacements as large as classical thermal motion's, the cubic forces are 19% of the harmonic ones. The strongest bonds set that figure, which says little of a loosely held atom. Over all the modes, most of which carry little heat, the phonons' widths are on average 16.1% of their frequencies, and would be 5.3% without four-phonon scattering. Four-phonon collisions make 43% of the scattering of those that carry the heat.", "Half of the heat is carried by phonons below 196 cm⁻¹, and nine tenths below 617, in a spectrum that reaches 1290 and whose widest gap runs from 698 to 916. Half is carried by free paths of over 0.64 nm, in modes that hold 6.8% of the heat capacity. Half is carried by phonons that are faster than 2.4 km/s, and half by those that live longer than 0.27 ps. These medians follow whichever modes still carry the heat, so more scattering can raise them. Those figures are of the mean over directions. In the worst one, half of the heat is carried by modes that hold 0.80% of the heat capacity, and the carriers' velocities have a median component that way of 1.7 km/s, and their lifetimes a median of 0.30 ps. In the best, those are 5.6%, 1.9 km/s and 0.26 ps.", "By frequency, in steps of 200 cm⁻¹ from zero, the shares of the heat are 52, 30, 6, 3, 1 and 7%, with 1% above 1200. By branch, counted from the lowest at each wavevector, the first 6 carry 6, 13, 10, 4, 3 and 3%, and the other 30 together 61%.", "These are the 8 modes with the largest shares of the heat on this mesh of 630 wavevectors, each with its number of equivalent wavevectors, its frequency, speed and lifetime, and their joint share: branch 3 at q = (1/5, 0, 0), ×2, 40 cm⁻¹, 4.8 km/s, 3.0 ps, 2.8%; branch 3 at q = (1/5, 1/9, 0), ×4, 62 cm⁻¹, 5.8 km/s, 0.83 ps, 1.7%; branch 1 at q = (0, 0, 1/7), ×2, 14 cm⁻¹, 2.7 km/s, 4.0 ps, 0.7%; branch 2 at q = (0, 1/9, 0), ×2, 20 cm⁻¹, 2.9 km/s, 2.5 ps, 0.7%; branch 2 at q = (0, 0, 1/7), ×2, 18 cm⁻¹, 2.9 km/s, 3.0 ps, 0.7%; branch 2 at q = (1/5, 1/9, 0), ×4, 33 cm⁻¹, 3.1 km/s, 1.1 ps, 0.6%; branch 17 at q = (0, 1/9, 1/7), ×4, 352 cm⁻¹, 7.2 km/s, 0.30 ps, 0.6%; branch 3 at q = (0, 0, 1/7), ×2, 28 cm⁻¹, 4.5 km/s, 1.1 ps, 0.6%. The modes nearest Γ also stand for the longer waves that the mesh misses, so their shares, and those of the lowest frequencies, depend on the mesh. The four-phonon rates are sampled at random, so the lifetime and share of a mode that is scattered mostly that way can be far off.", "It would be 63% higher without four-phonon scattering, the same with one isotope of each element, and the same by relaxation times, which treat every collision as resisting the flow. Tunnelling between modes gives 59% of it, or 0.62 W/(m K), which is left out of the shares of the heat above. Our own correction for the longest sound waves, which phono3py's mesh samples poorly, gives 2% of the conductivity. In grains of 100 nm, whose walls scatter every phonon, it is 1.05 W/(m K), or 99% as much. That includes 0.62 W/(m K) of tunnelling, which was calculated again with the walls' scattering added to the modes' widths. Of the heat in those grains, tunnelling aside, half is carried below 196 cm⁻¹ and nine tenths below 621, and the lowest three branches carry 28%. With tunnelling, the conductivity within such a grain is 1.14 W/(m K) along a, 1.36 along b and 0.66 along c. Tunnelling isn't calculated again for the mean values without four-phonon scattering and with one isotope of each element, but is held at 0.62 W/(m K).", "By the fitted force constants, the lowest optical mode at Γ is 81 cm⁻¹, with 100% of its kinetic energy on O (82% on O3 and 17% on O2); and the lowest mode of the waves that double the cell, at q = (1, 0, 1/2), is 36 cm⁻¹, with 55% of its kinetic energy on O (47% on O3) and 42% on K. Under 40 cm⁻¹ the fit can be off by tens of cm⁻¹, and can hide a weak instability. A mode can be low because its atoms are heavy, so these shares needn't show which atom is held most loosely.", "At 600 K its phonons are strongly damped. Heat then also shifts their frequencies, which is left out, and can change the value by a third or more. The widths and the four-phonon share may be too high, and the conductivity too low, since the crystal has stiff bonds, with phonons up to 1290 cm⁻¹, and where such bonds swing, as in a molecular ion, this method can overstate four-phonon scattering.", "A separate calculation of its harmonic spectrum, by frozen waves, found no imaginary mode at its own wavevectors.", "The remaining notes are on the crystal's structure and ground state.", "The magnetic order is undecided, since the lowest states are too close to rank with confidence.", "The gap depends on the order: in r²SCAN+U and on the same k-points, another state, with a net moment of 2.0 μB per formula unit, has a gap that is 0.38 eV narrower."]}, "run_times": {"this_property": ["Drawing of randomly displaced supercells: 2 s on 4 vCPUs (Intel Xeon).", "r²SCAN+U single point, 60 runs (spin-polarised): from 29 s (72 atoms, 2×2×2 k-mesh) to 8.5 min (120 atoms, 2×2×2 k-mesh) on 16 vCPUs (AMD EPYC), summing to 2.1 h.", "r²SCAN+U single point (120 atoms, 2×2×2 k-mesh, spin-polarised): 16 min on 16 vCPUs (AMD EPYC).", "r²SCAN+U single point (120 atoms, 2×2×2 k-mesh, spin-polarised): 46 min on 32 vCPUs (Intel Xeon).", "r²SCAN+U single point, with its SCF unconverged (120 atoms, 2×2×2 k-mesh, spin-polarised): 25 min on 16 vCPUs (AMD EPYC).", "PBEsol+U single point, 3 runs (24 atoms, spin-polarised): from 12 s (45 k-points) to 21 s (128 k-points) on 16 vCPUs (AMD EPYC), summing to 45 s.", "PBEsol+U single point, 2 runs (24 atoms, 16 k-points, spin-polarised, light settings): 11 to 13 s each on 4 vCPUs (AMD EPYC).", "PBEsol+U search for the lowest filling of the orbitals, 2 runs (24 atoms, 12 k-points, spin-polarised, light settings): 14 s to 3.2 min each on 4 vCPUs (AMD EPYC).", "PBEsol+U relaxation (24 atoms, 45 k-points, spin-polarised, 6 steps): 27 s on 16 vCPUs (AMD EPYC).", "PBEsol+U single point with band energies, 3 runs (24 atoms, 128 k-points, spin-polarised): from 23 s (bands at 15 k-points) to 44 s (bands at 45 k-points) on 16 vCPUs (AMD EPYC), summing to 1.8 min.", "PBEsol+U DFPT permittivity and Born charges with their ground state (24 atoms, 54 k-points, further k-points of its own for the field's response, spin-polarised): 4.6 min on 16 vCPUs (AMD EPYC).", "phono3py and FourPhonon, phonon Boltzmann transport with three-phonon scattering and randomly sampled four-phonon processes, after a fit of force constants to given forces (12 atoms, 630 three-phonon q-points): 8.0 min on 16 vCPUs (AMD EPYC).", "Together these used 74 vCPU-hours."]}}